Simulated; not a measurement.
{"material": "amorphous Ge₂₈As₂₃Te₃₀Se₁₉", "family": "infrared chalcogenide glasses", "design": {"base": "As", "second": "Se", "second_percent": 19, "third": "Ge", "third_percent": 28, "fourth": "Te", "fourth_percent": 30}, "nominal_atomic_percent": {"As": 23.0, "Ge": 28.0, "Se": 19.0, "Te": 30.0}, "method": "A learned potential (a NEP) cooled 6 melts of about 100 atoms (starting temperature 1200 K) at 0.7 K/ps, under 0.3 GPa, and another, PET-MAD, annealed them. r²SCAN+rVV10 then relaxed each glass's atoms and volume at 0 K. The melts were cooled under a load, which was chosen to bring six trial glasses near their measured densities. So fast a quench leaves more disorder than a real glass has, and the composition may really crystallise or unmix. VASP then calculated the cells in r²SCAN+rVV10 at one k-point, without spin. A cell counts as relaxed if no force is over 0.15 eV/Å. A learned potential proposes how the ions follow a strain or a field, and directions in which it slides are pinned. That can leave one cell's modulus a fifth too high. The moduli are Voigt's averages, an upper bound. Neighbours are counted within 0.4 Å of the sum of their covalent radii but not across four-membered rings, and their means are over the atoms. The mean bond length averages each kind of bond's median. The formation energy is from the elements' crystals and molecules, whose runs had their own cutoff and k-meshes, with no correction. The electrons' responses are plain r²SCAN's. The spectrum is of independent electrons on a finer mesh, with the empty bands raised by HSE06's shift. Tauc's line is fitted where α is 100,000 to 400,000 per cm. The index is at 1550 nm, from that spectrum alone. The index leaves out the defects' absorption, below the Tauc gap or under 0.25 eV in r²SCAN. A nearly gapless cell's index can be a fifth from the others'.", "check_against_measurements": {"summary": "Against measurements on chalcogenide films and glasses, this method's mean error, and its root-mean-square error in a change, were: density 3% low and 4% (32 cases, and 1 with no value); Young's modulus 14% low and 20% (32 cases); index 7% high and 11% (18 cases); dielectric constant κ 4% high and 24% (8 cases, and 2 with no value); Tauc gap 22% low and 29% (27 cases). Over amorphous materials of all sorts, they were 1% high and 2% for 50 bond lengths, and 1% high and 13% for 53 coordination numbers. Between like materials the Tauc gap did no better than predicting no change. There were too few cases to judge dielectric constant κ. No formation energy or thermal conductivity was compared.", "properties": {"density": {"bar": "met", "least_change_taken_as_resolved": "10%"}, "Young's modulus": {"bar": "missed, with an error in a change of 20%, against a bar of 13% and 44% for predicting no change", "least_change_taken_as_resolved": "22%"}, "refractive index": {"bar": "missed, with an error in a change of 11%, against a bar of 3.5% and 22% for predicting no change", "least_change_taken_as_resolved": "13%"}, "mean bond length": {"bar": "missed, with an error in a change of 2.7% among films, against a bar of 2% and 22% for predicting no change", "least_change_taken_as_resolved": "4%"}, "mean coordination number": {"bar": "missed, with an error in a change of 13% (15% among films), against a bar of 10% and 69% for predicting no change", "least_change_taken_as_resolved": "17%"}}, "failed": {"Tauc gap, between like materials": "an error in a change of 29%, against a bar of 9% and 24% for predicting no change"}}, "remarks": ["Tauc's line is fitted to the cells' mean r²SCAN spectrum of independent electrons, raised by that much, where α is 100,000 to 400,000 cm⁻¹."], "caution": "Some of these results are doubtful; see the notes after them.", "density_g_per_cm3": {"mean": 4.972, "standard_error": 0.022, "cells": 6}, "youngs_modulus_gpa": {"mean": 22.348, "standard_error": 0.904, "cells": 6}, "refractive_index": {"mean": 3.903, "standard_error": 0.069, "cells": 4}, "static_dielectric_constant": {"mean": 18.92, "standard_error": 0.825, "cells": 4}, "tauc_gap_ev": {"mean": 0.709, "standard_error": 0.011, "cells": 4}, "mean_coordination": {"mean": 2.813, "standard_error": 0.01, "cells": 6}, "mean_bond_length_angstrom": {"mean": 2.54, "standard_error": 0.004, "cells": 6}, "formation_energy_ev_per_atom": {"mean": 0.007, "standard_error": 0.004, "cells": 6}, "reuss_lower_bound_on_youngs_modulus_gpa": 20.85, "neighbours": {"As": {"As": {"number": 1.203, "median_distance_angstrom": 2.493}, "Ge": {"number": 0.899, "median_distance_angstrom": 2.483}, "Se": {"number": 0.181, "median_distance_angstrom": 2.418}, "Te": {"number": 0.754, "median_distance_angstrom": 2.639}}, "Ge": {"As": {"number": 0.738, "median_distance_angstrom": 2.483}, "Ge": {"number": 0.274, "median_distance_angstrom": 2.498}, "Se": {"number": 1.262, "median_distance_angstrom": 2.413}, "Te": {"number": 1.47, "median_distance_angstrom": 2.645}}, "Se": {"As": {"number": 0.219, "median_distance_angstrom": 2.418}, "Ge": {"number": 1.86, "median_distance_angstrom": 2.413}, "Te": {"number": 0.035, "median_distance_angstrom": 2.575}}, "Te": {"As": {"number": 0.578, "median_distance_angstrom": 2.639}, "Ge": {"number": 1.372, "median_distance_angstrom": 2.645}, "Se": {"number": 0.022, "median_distance_angstrom": 2.575}, "Te": {"number": 0.244, "median_distance_angstrom": 2.809}}}, "spectrum": {"note": "Near and below the gap it includes the defect states that so fast a quench leaves.", "photon_energy_ev": [0.2, 0.7, 1.2, 1.7, 2.2, 2.7, 3.2, 3.7], "epsilon_2": [0.0, 1.948, 4.366, 7.695, 9.978, 11.019, 11.581, 11.759]}, "notes_on_the_results": {"remarks": ["Cell 1's response to a field is kept, but is doubtful. Its gap in r²SCAN is under 0.25 eV on the spectrum's finer mesh, and defect levels often inflate such a cell's ε∞, which here is 13.2.", "Cell 3's response to a field is kept, but is doubtful. Its gap in r²SCAN is under 0.25 eV on the spectrum's finer mesh, and defect levels often inflate such a cell's ε∞, which here is 13.1.", "Where a cell's gap on that mesh is over 0.25 eV, ε∞ is 12.5, 12.0.", "HSE06's highest filled and lowest empty levels at Γ, which may be a defect's, lie 0.57, 0.87, 0.57, 1.09 eV apart in the cells. It puts the six levels on each side of the gap 0.35 eV further apart, on average, than r²SCAN does.", "The cells' own indices are 4.023, 3.861, 4.018, 3.731, and those cells' mean density is 4.997 g/cm³.", "These cells' mean spectrum absorbs at the index's wavelength (α is about 20,000 cm⁻¹), so that figure is the real part."]}, "run_times": ["melt and quench on a learned NEP in LAMMPS, and an anneal on PET-MAD-S 1.6, 6 runs (96 to 104 atoms): 970 to 1,148 s each on 4 vCPUs (AMD EPYC).", "r²SCAN+rVV10 relaxation in VASP, 6 runs (96 to 104 atoms): 330 to 967 s each on 16 vCPUs (AMD EPYC, Intel Xeon).", "r²SCAN response to a field in VASP, 4 runs (96 to 104 atoms): 1,526 to 2,814 s each on 16 vCPUs (AMD EPYC, Intel Xeon).", "r²SCAN+rVV10 force constants in VASP, 4 runs (96 to 104 atoms): 473 to 683 s each on 16 vCPUs (AMD EPYC, Intel Xeon).", "r²SCAN+rVV10 elastic constants in VASP, 6 runs (96 to 104 atoms): 668 to 1,226 s each on 16 vCPUs (AMD EPYC, Intel Xeon).", "HSE06 levels in VASP, 4 runs (96 to 104 atoms): 202 to 267 s each on 16 vCPUs (AMD EPYC, Intel Xeon).", "r²SCAN optical spectrum in VASP, 4 runs (96 to 104 atoms): 410 to 936 s each on 16 vCPUs (AMD EPYC, Intel Xeon)."]}